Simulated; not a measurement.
{"formula": "ScPt", "space_group": "Pm-3m", "property": "relaxed structure and ground state", "method": {"name": "r²SCAN+D3", "program": "dft", "in_general": "The crystal is relaxed with density functional theory in a plane-wave PAW code, using r²SCAN+D3, with spin. That is r²SCAN, a meta-GGA functional, with the D3(BJ) correction for dispersion forces. DFT starts from a learned potential's guess (PET-MAD or PET-OMat) where that lies near the starting structure, and from the starting structure too where the guess goes far. A few collinear magnetic orders are tried wherever a moment survives, and the relaxation keeps the starting symmetry unless such an order lowers it. All this is at 0 K, for perfectly ordered crystals, without zero-point energy, spin–orbit coupling or a Hubbard U. D3 adds an attraction between pairs of atoms, whose strength goes by their elements and their numbers of neighbours. It is used with Becke–Johnson damping and without its three-body term. D4 has one, but its pair terms differ too, since they depend on charges and have other fitted numbers. In the binding between layers, chains or molecules, that difference outweighed the triples in about half of 38 crystals that we compared. For some elements the pairs' strength can change abruptly with the number of neighbours, which put steps of up to 75 meV per atom in the energies of their measured crystals as we scaled the cells. Such steps turned up with Cr, Mn, Fe, Co, Ni, Ge, Mo, Tc, Ru, Pd, In, Sn, W, Re, Tl and Pb, though seldom with some of them."}, "structure": {"cell": {"a": 3.266}, "sites": [["Sc", "1a", 0, 0, 0], ["Pt", "1b", 0.5, 0.5, 0.5]], "relaxed_in": "r²SCAN+D3", "starting_structure": "a measured one from the Crystallography Open Database", "before_relaxation": {"space_group": "Pm-3m", "cell": {"a": 3.268}, "sites": [["Sc", "1a", 0, 0, 0], ["Pt", "1b", 0.5, 0.5, 0.5]]}}, "values": {"volume_Å3_per_atom": 17.41, "density_g_per_cm3": 11.45, "formation_energy_eV_per_atom": -1.315, "band_gap_eV": 0.0, "magnetic_order": "none"}, "measured": ["Measured at an unlisted temperature: a = 3.268 Å (Physical Review, Section A 137, 119, 1965; COD 1523662). The relaxed volume is 0.2% smaller."], "notes_on_the_results": {"notes": ["Relaxed ScPt: space group Pm-3m, 2 atoms in the primitive cell, 17.41 Å³ per atom, 11.45 g/cm³", "Neighbours: Sc has 8 Pt at 2.83 Å and 6 Sc at 3.27 Å. Pt has 8 Sc at 2.83 Å and 6 Pt at 3.27 Å.", "Formation energy: −1.315 eV per atom, from hcp Sc (space group P6_3/mmc, ferromagnetic in r²SCAN+D3, unlike the real metal; the moments lower it by about 40 meV per atom) and fcc Pt (space group Fm-3m).", "Magnetism: no moments. No lower state came from starting with parallel spins.", "Band gap (r²SCAN+D3): none, so it is a metal. The density of states at the Fermi level, averaged over about 0.1 eV, is 0.54 per eV per atom."]}, "run_times": {"this_calculation": ["r²SCAN+D3 single point, 4 runs (2 atoms): from 5 s (256 k-points, spin-polarised) to 6 s (1,458 k-points, spin-polarised, light settings) on 4 vCPUs (Intel Xeon), summing to 21 s.", "r²SCAN+D3 relaxation, 2 runs (2 atoms): 7 s (2,916 k-points, 5 steps) and 10 s (6,912 k-points, 4 steps) on 4 vCPUs (Intel Xeon).", "r²SCAN+D3 single point with band energies (2 atoms, 1,372 k-points, bands at 204 k-points): 5 s on 4 vCPUs (Intel Xeon).", "s-dftd3, D3 dispersion energies at several volumes (2 atoms): 1 s on 4 vCPUs (AMD EPYC).", "Together these used 2.9 vCPU-minutes."]}}